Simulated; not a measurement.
{"formula": "C14H10ClN3Pd", "space_group": "C2/c", "property": "electric field gradients and quadrupole couplings", "method": {"name": "r²SCAN+rVV10", "program": "dft", "known_error": "In our tests on 74 crystals, 83 quadrupole couplings of various elements lay typically 10% from the measured ones, and within 25% four times in five, though small ones can be far off."}, "notes": ["The gradients are for atoms at rest. Vzz is the tensor's principal value of largest size. A coupling is the size of eQVzz/h, for the isotope's tabulated quadrupole moment Q (Stone, IAEA, INDC(NDS)-0833, 2021). A site's number counts its element's sites in the structure's order.", "Our tests had no ²H, and no ¹⁴N in a molecule. Where water or a CH₃, NH₃ or NH₄ group turns, a measured coupling is an average, and can be far smaller.", "The remaining notes are on the crystal's structure and ground state.", "In a crystal of molecules, the gap in r²SCAN+rVV10 was typically 35 to 45% narrower than by G₀W₀ in our tests."], "caution": "Some of these results are doubtful; see the notes after them.", "structure": {"cell": {"a": 10.613, "b": 13.351, "c": 8.635, "beta": 100.84}, "sites": [["Pd", "4e", 0, 0.0791, 0.25], ["C", "8f", 0.0501, 0.2183, 0.707], ["C", "8f", 0.0799, 0.1172, 0.682], ["C", "8f", 0.1657, 0.0552, 0.6126], ["C", "8f", 0.1626, 0.4801, 0.5244], ["C", "8f", 0.1833, 0.4179, 0.0078], ["C", "8f", 0.2196, 0.1117, 0.0697], ["C", "8f", 0.2379, 0.4113, 0.4638], ["N", "4e", 0, 0.9384, 0.25], ["N", "8f", 0.1463, 0.0462, 0.1287], ["H", "8f", 0.0954, 0.2834, 0.6675], ["H", "8f", 0.0883, 0.4547, 0.5856], ["H", "8f", 0.1268, 0.3622, 0.0556], ["H", "8f", 0.1979, 0.1898, 0.0865], ["H", "8f", 0.2224, 0.3316, 0.4724], ["Cl", "4e", 0, 0.2539, 0.25]], "relaxed_in": "r²SCAN+rVV10", "starting_structure": "a measured one from the Crystallography Open Database"}, "values": {"sites": {"Pd": {"Vzz_1e21_V_per_m2": null}, "C1": {"Vzz_1e21_V_per_m2": 1.21, "asymmetry": 0.61}, "C2": {"Vzz_1e21_V_per_m2": -1.29, "asymmetry": 0.58}, "C3": {"Vzz_1e21_V_per_m2": -2.73, "asymmetry": 0.63}, "C4": {"Vzz_1e21_V_per_m2": 3.64, "asymmetry": 0.1}, "C5": {"Vzz_1e21_V_per_m2": 2.7, "asymmetry": 0.12}, "C6": {"Vzz_1e21_V_per_m2": 3.02, "asymmetry": 0.92}, "C7": {"Vzz_1e21_V_per_m2": 2.71, "asymmetry": 0.17}, "N1": {"Vzz_1e21_V_per_m2": 2.17, "asymmetry": 0.64, "isotope": "14N", "quadrupole_coupling_size_MHz": 1.07, "highest_NQR_line_MHz": 0.975}, "N2": {"Vzz_1e21_V_per_m2": -3.62, "asymmetry": 0.5, "isotope": "14N", "quadrupole_coupling_size_MHz": 1.79, "highest_NQR_line_MHz": 1.56}, "H1": {"Vzz_1e21_V_per_m2": 3.06, "asymmetry": 0.08, "isotope": "2H", "quadrupole_coupling_size_MHz": 0.211, "highest_NQR_line_MHz": 0.163}, "H2": {"Vzz_1e21_V_per_m2": 2.86, "asymmetry": 0.05, "isotope": "2H", "quadrupole_coupling_size_MHz": 0.197, "highest_NQR_line_MHz": 0.15}, "H3": {"Vzz_1e21_V_per_m2": 2.76, "asymmetry": 0.08, "isotope": "2H", "quadrupole_coupling_size_MHz": 0.19, "highest_NQR_line_MHz": 0.147}, "H4": {"Vzz_1e21_V_per_m2": 2.8, "asymmetry": 0.07, "isotope": "2H", "quadrupole_coupling_size_MHz": 0.194, "highest_NQR_line_MHz": 0.149}, "H5": {"Vzz_1e21_V_per_m2": 2.91, "asymmetry": 0.09, "isotope": "2H", "quadrupole_coupling_size_MHz": 0.201, "highest_NQR_line_MHz": 0.155}, "Cl": {"Vzz_1e21_V_per_m2": 13.4, "asymmetry": 0.06, "Vzz_axis": "along b (towards a neighbouring Pd)", "isotope": "35Cl", "quadrupole_coupling_size_MHz": 26.5, "highest_NQR_line_MHz": 13.3}}}, "ground_state": {"method": "r²SCAN+rVV10", "program": "dft", "energy_above_hull_meV_per_atom": 236, "magnetic_order": "none"}, "notes_on_the_results": {"notes": ["In 10²¹ V/m², Vzz comes out as −7.7 (asymmetry 0.83) at Pd. That isn't given as a value, since it's what is left of large parts that cancel, on which our codes have disagreed.", "By Löwdin's projections, Cl's p orbital along the axis of Vzz holds 1.72 electrons, and the two across it 1.95 each on average. These counts move charge from anions to cations, so they compare only between sites with like neighbours, and to about 0.03 electron. In our tests such counts followed large changes of a gradient, but not always those of about 10%.", "Where the asymmetry is near 1, Vzz's sign and axis say little."]}, "run_times": {"this_property": ["r²SCAN+rVV10 single point with electric field gradients (58 atoms, 75 k-points): 45 s on 16 vCPUs (Intel Xeon).", "r²SCAN+rVV10 single point (58 atoms, 75 k-points): 43 s on 16 vCPUs (Intel Xeon).", "Together these used 23 vCPU-minutes."]}}